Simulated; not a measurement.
{"film": "amorphous In–Zn oxide (In:Zn = 1:1)", "defect": "one added H", "series": "Added H atoms in amorphous In–Zn oxide (In:Zn = 1:1), from site to site", "method": "Plane-wave PAW DFT in our DFT code, at the one k-point (¼, ¼, ¼) and at the film's own fixed lattice. r²SCAN found the structures, with the middle of a smooth cutoff at 330 eV in the searches and then at 540 eV. HSE06, DD-PBE0 and HISS are single points at those structures, at 510 eV. DD-PBE0 has 1/ε∞ = 0.248 of exact exchange, by the film's calculated ε∞, and HISS is a double range-separated hybrid. An even number of electrons was relaxed without spin, and then tested for a lower magnetic state in r²SCAN, but in the hybrids only at saddles with a narrow gap. \"HSE06, relaxed\" is no single point, but has each structure converged again in HSE06. At each charge DFT relaxed starting structures about the site, and for a full shell that stayed there a learned potential proposed more. The lowest form at the site was taken, which needn't be the lowest in the cell. Where hops were searched, it then settled, step by step, into any lower minimum that it reaches with its electrons kept, either over less than 0.2 eV or, if that minimum is no hop away, by a way no higher than its lowest hop. Values are for the settled form unless they say otherwise. H was searched throughout one sphere, of radius 3.5 Å about an O, so its forms lie at different places. At +1 it's a hydroxyl. At −1 it was searched as H⁻ on metal, and separately as a hydroxyl beside two electrons that metals trap within 4.2 Å of the H, and a level takes the lower of those in each method unless it says otherwise. That second search mostly began by drawing two metals together as the O between them made way. It had no learned potential, hops or settling, so how fast its form arises is unknown, and charge 0 wasn't started from it. A formation energy has the Fermi level at the conduction edge, counts O from ½O₂ and H from ½H₂ at rest, and has Kumagai and Oba's correction for a charge's images. A level (q/q′) is the Fermi level at which those charges tie. Levels are counted from the same method's conduction edge in the perfect cell, with its atoms at rest, so a negative one is in the gap and a positive one in the band. That edge is at Γ, from a 2×2×2 mesh. Electrons that spread over more than a quarter of the atoms are the band's, and give no value. Atoms' shares and charges, lengths and harmonic wavenumbers are r²SCAN's. A free energy adds the ideal gas and three modes for each atom that comes or goes, and no other change in the film's vibrations or edges. To see whether the glass itself had relaxed, each full shell's form was undone, with any missing O put back in the best of up to 25 holes. A form one hop away wasn't, and may include such a gain. It's the end of one of the lowest few hops, and others may end lower. In, Ga and Zn count as bonded to O within 2.65, 2.35 and 2.5 Å, and to H within 2.45, 2.2 and 2.25. A bond to O is broken or made if it passes that by 0.15 Å on both sides. Coordinates are in Å from the O, the vacant site, the H or the middle of two H.", "film's_making": "The film is modelled by 7 cubic, periodic and stoichiometric cells of 162 atoms, with no surface and no hydrogen of their own. A learned potential cooled each from a melt, at 10 K/ps from 1,900 to 700 K, at no pressure. 5 more of this film's cells were dropped for beginning to crystallise. r²SCAN relaxed the cells to zero pressure, though a cube keeps a shear stress of about 1 GPa, and aged them: it put a vacancy (neutral, and +2) or a proton at each O, or a hydride beside each metal atom, relaxed, undid that and relaxed again, and kept any form that was over 0.04 eV lower with no O–O or metal–metal bond. A wider search can still find lower ones. A sputtered or ALD film isn't made so, and its structure may differ.", "known_errors": "At 34 sites r²SCAN's search was repeated with twice the effort and another seed. Of their 60 forms, 49 kept their energy within 0.05 eV. Seven came out lower, by up to 0.4 eV (about 30% of r²SCAN's gap), and four higher, by up to 0.75. Forms in five compositions were relaxed again in cells eight times as large, in r²SCAN at the lower cutoff and with no new search. Some bare vacancies then gave their electrons to the band, and fell by 0.4 to 1.5 eV (30% of r²SCAN's gap or more), so the small cell can hold forms that a film wouldn't. They were all three neutral ones whose filled level lay within 0.3 eV of the conduction edge, three of 13 from there to 0.7, and seven of nine at +1 within 0.6, but none of 13 deeper forms. With electrons kept at the defect, 39 levels moved by 0.05 eV (root mean square; 4% of that gap), and 81 formation energies by 0.06, but 20 others, in which more than five atoms move over 0.5 Å, by 0.18 (15%). At the same structures, 16 r²SCAN levels differed in VASP by 0.04 eV, and 40 formation energies by 0.07 (root mean squares; 3 and 5% of the gap). From each method's conduction edge, 29 levels lay on average 0.57 eV higher in r²SCAN than in the RPA with G₀W₀'s edge, and 0.40 higher in HSE06 (19 and 14% of G₀W₀'s gap). DD-PBE0's and HISS's differed from the RPA's by 2 and 5% of it (root mean squares), though their gaps are 17% wider. Those tests were made before the hydroxyl was searched at −1. With about twice the starts its energy stayed within 0.05 eV at 17 of 24 sites, fell at six, by up to 0.3 eV (about 25% of r²SCAN's gap), and rose at one, by 0.4. A site then also starts from the whole cell's other minima, which lowered about one in eight, by a median of 0.3 eV and up to 1.2. Others may be missed by as much. In cells eight times as large, 20 forms with two electrons trapped beside one H were relaxed again too. Five of the nine whose filled level lay over r²SCAN's conduction edge or within 0.3 eV of it gave them to the band, but none of 11 deeper ones. With their electrons kept, their levels moved by 0.05 eV (root mean square; 3% of r²SCAN's gap). With the hydroxyl, 13 r²SCAN levels differed in VASP by 0.02 eV (2% of the gap), and 11 lay on average 0.57 eV over the RPA's, HSE06's 0.36 over, DD-PBE0's 0.04 under and HISS's 0.06 over (19, 12, 1 and 2% of G₀W₀'s gap). The correction for images puts its whole charge at the H, which by a model of two point charges lowers its level by about 0.02 eV.", "lab_check": "We found no measured thermodynamic level or formation energy of this defect in an amorphous film, so those and their trends with composition are unchecked. r²SCAN and HSE06 make H a shallow donor in crystalline ZnO, In₂O₃ and β-Ga₂O₃, as H or muonium is observed to be, while DD-PBE0 and HISS put its (+1/−1) level 0.3 eV under β-Ga₂O₃'s conduction edge. In dense amorphous InGaZnO₄ each method makes the lowest H⁺ stabler than the lowest H⁻ up to the conduction edge, in all eight cells, and in HSE06 no neutral atom was stable at any of 58 sites, as measured carriers and muons imply. A hydroxyl beside two trapped electrons, which was searched after that check, is stabler than the cell's lowest H⁺ at the edge in one of them in DD-PBE0 and HISS, and in none in r²SCAN or HSE06. With no bar set, H⁻'s filled level there (at the 50 or so sites where it stood out from the valence band) was on average 27% shallower in HSE06 than a measured state that grows with H but may be OH's, and 3 to 6% deeper in HISS and DD-PBE0. Five of hydrogen's harmonic wavenumbers in crystalline ZnO and In₂O₃ were 5.3% from measured ones in r²SCAN (root mean square, with the stretches' anharmonicity taken out), which just misses our bar of 5%. HSE06's gap of amorphous InGaZnO₄ is 21% under measured ones, and DD-PBE0's and HISS's are 8 to 9% over.", "cell": {"atoms": "In36 Zn36 O90", "side_Å": 12.77, "film's_density_g/cm³": 6.32}, "site": "cell 2, site 108, an O that was chosen at random, apart from its cell's others", "cell's_gap_eV": {"r²SCAN": 0.89, "HSE06": 2.0, "DD-PBE0": 2.66, "HISS": 2.88, "HSE06, relaxed": 2.04}, "calculated_static_permittivity_in_the_correction": 14.6, "charges": [{"charge": "+1", "starting_structures": "60, of which 14 went to another place or bonding", "hydrogen_is": "a hydroxyl", "hydrogen": [{"nearest_O_Å": 0.976, "next_O_Å": 2.06, "between_those_O_Å": 2.95, "nearest_O's_metals": "Zn at 1.96 Å (5 O), Zn at 2.05 Å (4 O), In at 2.25 Å (5 O)", "Bader_charge_e": 0.6}], "from_the_chosen_site_Å": 2.26, "film's_change": {"furthest_move": "In by 1.29 Å", "move_over_0.5_Å": "1 In and 1 Zn", "bonds_broken": "1 In–O and 2 Zn–O", "bonds_made": "2 In–O and 1 Zn–O"}, "atoms_within_3.5_Å_xyz": "H 0.00 0.00 0.00; O 0.89 0.40 0.06; O -1.53 -0.78 -1.15; Zn 0.81 1.17 -1.83; O -1.70 0.60 1.67; Zn 2.27 -0.98 0.24; In -2.31 -1.18 0.77; Zn -1.20 2.30 0.91; O -0.28 2.59 -0.96; O 1.08 -2.28 -1.19; In 1.50 1.37 2.00; Zn 0.35 -3.10 0.36; O -1.00 -2.51 1.78; O 0.47 -0.03 -3.32; O 1.82 -2.42 1.43; In -0.21 -2.00 -2.81; O 0.64 -0.03 3.43", "H's_wavenumbers_cm⁻¹": [3535, 905, 778], "formation_energy_eV": {"r²SCAN": -1.16, "HSE06": -0.93, "DD-PBE0": -0.64, "HISS": -0.55, "HSE06, relaxed": -0.91}, "of_which_the_images'_correction_in_r²SCAN_eV": 0.09}, {"charge": "0", "searched_without": "any start from the hydroxyl beside trapped electrons, which with one electron may be a form too, and the lowest", "starting_structures": "2, of which 2 gave electrons to the conduction band", "no_form": "r²SCAN found none here, and the hybrids weren't tried."}, {"charge": "−1", "searched_as": "H⁻ on metal", "starting_structures": "45, of which 6 went to another place or bonding and 8 gave electrons to the conduction band", "hydrogen_is": "H on metal", "hydrogen": [{"nearest_O_Å": 2.405, "its_metals": "In at 1.95 Å (4 O), In at 1.96 Å (5 O)", "Bader_charge_e": -0.44}], "from_the_chosen_site_Å": 2.17, "film's_change": {"furthest_move": "Zn by 0.59 Å", "move_over_0.5_Å": "1 Zn", "bonds_broken": "1 Zn–O", "bonds_made": "2 Zn–O"}, "atoms_within_3.5_Å_xyz": "H 0.00 0.00 0.00; In 1.86 -0.07 0.59; In 0.06 0.75 -1.82; O -1.65 -0.08 1.75; O 2.00 -0.03 -1.50; O -0.88 2.45 -0.54; Zn -1.77 1.75 1.19; O 1.47 1.49 1.90; O -0.03 -2.86 0.05; In -1.62 -2.10 1.09; O -2.04 0.65 -2.21; O -0.39 -1.33 -2.84; O 2.28 -1.80 1.71", "H's_wavenumbers_cm⁻¹": [1177, 1076, 650], "highest_filled_Kohn–Sham_level_with_over_8%_on_H,_where_near_or_over_the_valence_edge_eV": {"r²SCAN": -0.72, "HSE06": -1.6, "DD-PBE0": -2.26, "HISS": -2.36, "HSE06, relaxed": -1.7}, "formation_energy_eV": {"r²SCAN": 1.41, "HSE06": 1.27, "DD-PBE0": 0.97, "HISS": 0.93, "HSE06, relaxed": 1.23}, "of_which_the_images'_correction_in_r²SCAN_eV": 0.09, "to_add_for_a_free_energy_eV": {"for its H, against 0.05 bar of H₂": {"100 °C": 0.3, "250 °C": 0.42}}}, {"charge": "−1", "searched_as": "a hydroxyl beside two trapped electrons", "starting_structures": "98, of which 68 gave electrons to the conduction band, 8 went to another place or bonding and 1 trapped their charge elsewhere in the film", "hydrogen_is": "a hydroxyl", "hydrogen": [{"nearest_O_Å": 0.971, "next_O_Å": 2.27, "between_those_O_Å": 2.85, "nearest_O's_metals": "In at 2.24 Å (5 O), In at 2.31 Å (5 O), In at 2.52 Å (6 O)", "Bader_charge_e": 0.57}], "trapped_electrons": {"of_the_highest_filled_level": "In with 4 O has 19% (and gains 0.70 e), Zn with 3 O has 15% (and gains 0.37 e)", "closest_of_those_metals": "In–Zn at 2.61 Å, against 3.34 in the perfect film"}, "from_the_chosen_site_Å": 3.33, "film's_change": {"furthest_move": "Zn by 1.71 Å", "move_over_0.5_Å": "1 Zn, 4 O and 1 In", "bonds_broken": "2 In–O and 2 Zn–O", "bonds_made": "2 In–O and 2 Zn–O"}, "atoms_within_3.5_Å_xyz": "H 0.00 0.00 0.00; O 0.38 -0.83 -0.32; O -0.03 1.77 -1.42; In 2.61 -0.75 -0.14; In 0.74 0.11 -2.63; In -0.84 -2.72 0.24; O 2.59 0.85 1.19; In -1.62 -0.76 2.48; Zn -2.25 1.55 1.45; O -3.08 0.94 -0.35; O -1.34 -0.01 -3.00; O -2.34 -2.20 -1.14; In -2.09 1.75 -2.08; O 2.50 -0.85 -2.19; O -1.16 3.12 1.02", "H's_wavenumbers_cm⁻¹": [3665, 860, 637], "trapped_electrons'_Kohn–Sham_level_eV": {"r²SCAN": -0.18, "HSE06": -0.78, "DD-PBE0": -1.42, "HISS": -1.3, "HSE06, relaxed": -0.88}, "formation_energy_eV": {"r²SCAN": 0.22, "HSE06": 0.01, "DD-PBE0": -0.29, "HISS": -0.41, "HSE06, relaxed": -0.02}, "of_which_the_images'_correction_in_r²SCAN_eV": 0.12, "relaxed_at_+1,_in_r²SCAN_at_the_lower_cutoff": {"over_the_form_given_at_+1_eV": -0.02, "film's_furthest_atom_from_its_first_place_Å": 2.07}}], "level_(+1/−1)_from_the_conduction_edge_eV": {"r²SCAN": 0.69, "HSE06": 0.47, "DD-PBE0": 0.18, "HISS": 0.07, "HSE06, relaxed": 0.45}, "that_level_with_each_form_at_−1_eV": {"searched as H⁻ on metal": {"r²SCAN": 1.29, "HSE06": 1.1, "DD-PBE0": 0.81, "HISS": 0.74, "HSE06, relaxed": 1.07}, "searched as a hydroxyl beside two trapped electrons": {"r²SCAN": 0.69, "HSE06": 0.47, "DD-PBE0": 0.18, "HISS": 0.07, "HSE06, relaxed": 0.45}}, "stable_charge_at_the_conduction_edge,_before_any_hop": {"r²SCAN": "+1", "HSE06": "+1", "DD-PBE0": "+1", "HISS": "+1", "HSE06, relaxed": "+1"}, "those_methods_agree_on_it": true, "notes": ["At charge +1, the film doesn't go back once the defect is undone, but in r²SCAN stays 0.18 eV over where it began.", "In the second form at −1, in r²SCAN, the highest filled level lies over the conduction edge or within 0.3 eV of it, so in a larger cell the band may take its electrons.", "In the second form at −1, the film doesn't go back once the defect is undone, but in r²SCAN stays 0.89 eV over where it began."], "note_on_the_runs": "A run of rough relaxations has up to four, with the time of all and the steps of the longest.", "run_times": ["rough r²SCAN relaxations of a search, in our DFT code, 34 runs (162 to 163 atoms): 50 to 478 s each on 8 vCPUs (AMD EPYC).", "relaxations with a learned potential, and not DFT, 2 runs (163 atoms): 6 to 7 s each on one shared H100.", "r²SCAN relaxation and single point, in our DFT code, 7 runs (162 to 163 atoms): 200 to 602 s each on 8 vCPUs (AMD EPYC, Intel Xeon).", "single points in HSE06, DD-PBE0, HISS, with the search for lower states, in our DFT code, 3 runs (162 to 163 atoms): 43 to 70 s each on one H200.", "HSE06 relaxation and single point, in our DFT code, 3 runs (162 to 163 atoms): 27 to 32 s each on one H200.", "r²SCAN force constants by finite differences, in our DFT code, 3 runs (163 atoms): 238 to 1,127 s each on 8 vCPUs (AMD EPYC, Intel Xeon).", "the molecule H₂ in each method, in our DFT code (2 atoms): 56 s on one H200.", "rough r²SCAN relaxations of a search, in our DFT code, 27 runs (162 to 163 atoms): 201 to 3,717 s each on 4 vCPUs (AMD EPYC, Intel Xeon).", "single points in HSE06, DD-PBE0, HISS, with the search for lower states, in our DFT code (163 atoms): 43 s on one H100.", "HSE06 relaxation and single point, in our DFT code (163 atoms): 45 s on one H100.", "single points in r²SCAN, HSE06, DD-PBE0, HISS, with the search for lower states, in our DFT code (162 atoms): 122 s on one H200.", "single points in HSE06, with the search for lower states, in our DFT code (162 atoms): 38 s on one H200."]}